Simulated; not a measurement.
{"material": "amorphous SiO₂/largely crystalline HfO₂ with an oxide layer of 75% B and 25% Li", "family": "dipole layers between amorphous silica and largely crystalline hafnia", "design": {"dopant": "Li", "codopant": "B", "share": 75}, "added_cations_1e14_per_cm2": {"B": 5.44, "Li": 1.81}, "method": "Learned potentials made this structure. NEP89 quenched the two films, and PET-MAD relaxed them, and then, with every mass set to 25 u, melted the middle of the stack at 5000 K, held it at 3200 K for 4.5 ps, cooled it to 1400 K in 9 ps and then to 100 K, and relaxed it. r²SCAN at 500 eV (PAW, Γ point, dipole correction) then relaxed it for up to 12 steps, towards 0.12 eV/Å. Atoms tagged 0 stayed where the potentials put them, and those tagged 2 moved as one body. The undoped stacks' and crystalline oxides' values were calculated beforehand in the DFT code, with the same PAW files. A threshold shift is the vacuum step of a blank, which is the same stack with a layer of HfO₂, less this stack's.", "check_against_measurements": "This method missed its check: for six elements, differences between mean shifts were 0.32 V off, where 0.25 was allowed and predicting no change gives 0.44. That supports a large change's direction, and not its size. The other quantities are unchecked. No measured shift was compared for B. No measured shift was compared for Li.", "limits": "There is no silicon channel, gate metal or fixed charge, and the layer was put at the interface by hand. The potentials have no explicit long-range electrostatics. PET-MAD's energies favour large dipoles more than r²SCAN's do, so it probably exaggerates differences between layers. The slab's free faces can set its gap. The melt's height is fixed by an assumed volume for each oxide, which the added thickness mostly repeats.", "note": "This is one small glass. Its step scatters from glass to glass by 0.6 to 1.2 V, depending on the layer, so only the mean of many is a prediction. A state's shares are as the DFT code divides it among the atoms, and another division would give other shares.", "zero_of_the_shifts": "The blank only adds HfO₂ to HfO₂, which should shift nothing, yet its vacuum step lies 0.26 ± 0.05 V from that of the stack with no layer, for an unknown cause. So the zero of these shifts is unsure by about that much, and those from the blank were mostly more negative than the measured ones.", "threshold_shift_of_all_cells_V": {"mean": -0.619, "standard_error": 0.096, "cells": 128, "mean_from_the_stack_with_no_layer": -0.355}, "r2SCAN": {"vacuum_step_hafnia_less_silica_eV": 0.653, "slab_gap_eV": 3.18, "highest_filled_state_shares": {"O": 0.95, "Si": 0.0, "Hf": 0.05, "B": 0.0, "Li": 0.0}, "lowest_empty_state_shares": {"O": 0.61, "Si": 0.37, "Hf": 0.0, "B": 0.0, "Li": 0.01}, "threshold_shift_V": -1.68, "largest_force_left_eV_per_angstrom": 0.049, "dopants": {"B": {"effective_coordination_number": 2.98, "oxygen_bond_angstrom": 1.37, "share_of_its_oxygens_on_Si": 0.31, "share_of_its_oxygens_on_Hf": 0.56}, "Li": {"effective_coordination_number": 3.39, "oxygen_bond_angstrom": 2.011, "share_of_its_oxygens_on_Si": 0.5, "share_of_its_oxygens_on_Hf": 0.5}}, "Si_O_Si_bridges": 43, "oxygens_on_one_Si": 9, "O_O_bonds": 0}, "structure_from_the_learned_potentials": {"cell_angstrom": [10.5, 10.5, 28.0], "elements": "O Si O Si O O O O O O Si O Si O O O O Si O Si O O O Si O O Si O O O O Si Si Si O O Si O Si O O O O O O O Si Si Si O Si O Si Si O Si O O O O Si O Si Si O O O O O O Si O O Hf O O O O O O O Hf O O Hf O O Hf Hf Hf Hf O O O O O Hf O O O O O Hf O Hf Hf Hf O Hf O Hf Hf O O O Hf O Hf Hf O O O O Hf O O O O O O Hf O O Hf O O Hf O O Hf Hf O O O O O B O B O B B B O Li O O O O Li B O", "tags": "100011000101101101011011100110011111000111001110001001111000010000000100112112122211122211122211212112212121122112112112212212222112221121122211111111111111111111", "positions_angstrom": [[1.634, 3.006, 10.246], [8.499, 0.38, 6.339], [6.005, 5.307, 7.931], [9.253, 5.872, 6.874], [6.172, 2.681, 12.19], [6.794, 4.052, 10.057], [2.183, 1.842, 8.12], [8.112, 10.235, 7.782], [0.698, 2.908, 6.199], [6.543, 9.253, 9.697], [9.8, 2.844, 7.046], [9.966, 5.195, 10.131], [1.01, 1.824, 9.237], [5.594, 0.103, 7.312], [3.225, 4.394, 11.908], [6.665, 1.122, 9.578], [1.512, 9.627, 7.788], [6.891, 10.489, 10.766], [10.091, 1.973, 8.383], [9.561, 6.577, 9.642], [4.225, 3.952, 9.515], [7.318, 10.379, 5.327], [4.332, 1.488, 13.678], [4.156, 5.535, 12.653], [5.807, 0.16, 11.929], [7.854, 5.862, 6.041], [1.434, 7.113, 6.024], [8.45, 10.473, 11.132], [2.821, 8.305, 9.766], [1.994, 0.681, 5.759], [9.397, 4.352, 7.412], [10.407, 8.018, 12.052], [10.012, 0.335, 11.335], [3.231, 3.345, 10.662], [1.506, 1.577, 13.78], [2.99, 9.456, 12.215], [5.011, 2.874, 6.124], [5.503, 6.865, 5.824], [4.252, 7.87, 5.831], [9.667, 7.252, 13.222], [1.363, 7.406, 11.77], [0.587, 0.523, 10.12], [9.069, 6.907, 8.137], [4.816, 9.271, 5.116], [9.572, 7.841, 10.605], [3.877, 6.967, 11.93], [6.734, 4.095, 11.706], [2.5, 8.381, 8.18], [2.096, 2.129, 6.515], [8.59, 2.023, 6.316], [2.812, 8.073, 11.406], [5.71, 4.23, 5.543], [5.738, 3.947, 8.807], [10.48, 2.032, 13.636], [10.118, 3.644, 13.707], [5.022, 1.569, 12.226], [10.032, 1.785, 12.056], [1.685, 7.072, 7.644], [0.053, 6.23, 5.906], [9.991, 10.393, 6.033], [1.025, 9.971, 6.258], [5.735, 5.226, 12.297], [6.66, 10.376, 8.494], [6.28, 5.552, 6.33], [3.852, 8.416, 7.298], [5.303, 1.534, 5.242], [3.381, 3.003, 6.09], [5.571, 2.79, 7.668], [1.128, 8.597, 5.43], [0.048, 9.62, 12.257], [5.718, 0.02, 5.689], [2.946, 6.941, 5.339], [9.771, 2.724, 18.071], [4.696, 8.747, 16.759], [6.391, 9.162, 21.065], [8.261, 4.203, 12.299], [8.138, 5.301, 19.284], [6.388, 3.915, 21.066], [9.555, 1.15, 14.594], [8.141, 3.589, 22.877], [8.14, 8.84, 22.878], [4.638, 5.03, 21.359], [3.857, 5.46, 14.262], [3.007, 9.52, 17.558], [9.908, 6.309, 18.703], [9.889, 9.163, 21.061], [1.147, 1.147, 22.824], [8.139, 10.278, 21.351], [2.686, 10.427, 13.912], [2.828, 0.929, 18.54], [5.466, 1.202, 15.434], [9.892, 1.189, 20.87], [4.641, 1.147, 22.824], [2.887, 3.916, 21.067], [2.73, 2.928, 18.43], [9.876, 4.911, 17.27], [4.641, 10.277, 21.352], [4.622, 0.03, 19.285], [1.138, 3.587, 22.884], [8.356, 7.626, 18.355], [7.196, 1.346, 14.508], [6.39, 6.439, 20.875], [2.889, 7.693, 22.456], [6.323, 5.07, 17.191], [2.889, 2.44, 22.451], [4.464, 3.633, 17.685], [9.89, 2.443, 22.452], [1.216, 0.869, 17.174], [9.981, 0.831, 18.612], [1.135, 8.84, 22.878], [1.14, 5.028, 21.359], [6.578, 6.513, 18.574], [5.764, 3.265, 15.913], [2.892, 1.193, 20.864], [8.112, 0.24, 19.194], [8.112, 8.748, 16.507], [4.635, 3.587, 22.88], [2.903, 6.432, 18.686], [1.146, 9.324, 16.865], [9.893, 3.912, 21.065], [8.132, 1.15, 22.822], [1.215, 5.279, 19.263], [1.146, 6.4, 22.828], [1.138, 10.279, 21.351], [4.293, 10.014, 15.147], [2.894, 6.443, 20.872], [2.888, 9.168, 21.069], [9.889, 6.439, 20.874], [8.141, 6.399, 22.83], [3.752, 7.374, 15.68], [6.265, 0.954, 18.719], [6.388, 1.19, 20.866], [4.641, 8.837, 22.878], [6.39, 7.691, 22.456], [3.375, 5.294, 16.699], [8.184, 9.734, 14.783], [9.89, 7.695, 22.454], [4.452, 5.088, 19.194], [6.425, 7.67, 16.755], [6.388, 2.442, 22.449], [8.142, 5.029, 21.357], [4.64, 6.396, 22.834], [1.126, 10.413, 19.336], [9.674, 9.803, 17.284], [3.86, 1.914, 11.138], [4.35, 1.533, 17.132], [9.206, 6.705, 14.414], [8.051, 3.448, 16.62], [6.794, 3.958, 16.543], [9.209, 7.354, 15.581], [9.194, 3.737, 17.342], [8.995, 4.414, 13.468], [8.294, 0.566, 14.608], [6.38, 10.331, 16.886], [10.213, 3.746, 11.228], [6.031, 2.84, 18.636], [1.115, 7.493, 17.972], [8.697, 5.426, 14.315], [1.505, 9.294, 14.956], [1.048, 3.737, 18.123], [3.67, 6.037, 15.536], [4.607, 7.547, 18.519]]}, "structure_after_r2SCAN": {"cell_angstrom": [10.5, 10.5, 28.0], "elements": "O Si O Si O O O O O O Si O Si O O O O Si O Si O O O Si O O Si O O O O Si Si Si O O Si O Si O O O O O O O Si Si Si O Si O Si Si O Si O O O O Si O Si Si O O O O O O Si O O Hf O O O O O O O Hf O O Hf O O Hf Hf Hf Hf O O O O O Hf O O O O O Hf O Hf Hf Hf O Hf O Hf Hf O O O Hf O Hf Hf O O O O Hf O O O O O O Hf O O Hf O O Hf O O Hf Hf O O O O O B O B O B B B O Li O O O O Li B O", "tags": "100011000101101101011011100110011111000111001110001001111000010000000100112112122211122211122211212112212121122112112112212212222112221121122211111111111111111111", "positions_angstrom": [[1.6, 3.029, 10.201], [8.499, 0.38, 6.339], [6.005, 5.307, 7.931], [9.253, 5.872, 6.874], [6.079, 2.642, 12.07], [6.808, 4.036, 10.022], [2.183, 1.842, 8.12], [8.112, 10.235, 7.782], [0.698, 2.908, 6.199], [6.538, 9.242, 9.672], [9.8, 2.844, 7.046], [9.953, 5.202, 10.125], [1.002, 1.817, 9.234], [5.594, 0.103, 7.312], [3.198, 4.368, 11.831], [6.676, 1.114, 9.572], [1.512, 9.627, 7.788], [6.871, 10.468, 10.758], [10.091, 1.973, 8.383], [9.545, 6.589, 9.651], [4.212, 3.979, 9.466], [7.318, 10.379, 5.327], [4.202, 1.491, 13.526], [4.128, 5.51, 12.567], [5.73, 0.119, 11.859], [7.854, 5.862, 6.041], [1.434, 7.113, 6.024], [8.424, 10.453, 11.139], [2.831, 8.295, 9.741], [1.994, 0.681, 5.759], [9.397, 4.352, 7.412], [10.404, 8.033, 12.04], [9.986, 0.34, 11.31], [3.206, 3.337, 10.586], [1.429, 1.596, 13.729], [2.97, 9.46, 12.131], [5.011, 2.874, 6.124], [5.503, 6.865, 5.824], [4.252, 7.87, 5.831], [9.678, 7.232, 13.18], [1.345, 7.407, 11.715], [0.572, 0.51, 10.097], [9.069, 6.907, 8.137], [4.816, 9.271, 5.116], [9.549, 7.858, 10.597], [3.865, 6.944, 11.846], [6.694, 4.052, 11.668], [2.5, 8.381, 8.18], [2.096, 2.129, 6.515], [8.59, 2.023, 6.316], [2.8, 8.062, 11.372], [5.71, 4.23, 5.543], [5.738, 3.947, 8.807], [10.404, 2.033, 13.59], [10.057, 3.646, 13.677], [4.931, 1.529, 12.107], [9.997, 1.807, 11.986], [1.685, 7.072, 7.644], [0.053, 6.23, 5.906], [9.991, 10.393, 6.033], [1.025, 9.971, 6.258], [5.707, 5.201, 12.23], [6.66, 10.376, 8.494], [6.28, 5.552, 6.33], [3.852, 8.416, 7.298], [5.303, 1.534, 5.242], [3.381, 3.003, 6.09], [5.571, 2.79, 7.668], [1.128, 8.597, 5.43], [0.046, 9.636, 12.229], [5.718, 0.02, 5.689], [2.946, 6.941, 5.339], [9.558, 2.662, 17.752], [4.574, 8.727, 16.624], [6.252, 9.056, 20.784], [8.204, 4.136, 12.268], [8.0, 5.202, 18.981], [6.25, 3.809, 20.786], [9.444, 1.118, 14.47], [8.002, 3.483, 22.597], [8.002, 8.734, 22.597], [4.5, 4.923, 21.079], [3.791, 5.427, 14.142], [2.849, 9.493, 17.312], [9.768, 6.229, 18.433], [9.751, 9.057, 20.781], [1.008, 1.041, 22.544], [8.001, 10.172, 21.071], [2.571, 10.406, 13.828], [2.692, 0.882, 18.303], [5.374, 1.16, 15.24], [9.754, 1.082, 20.59], [4.502, 1.041, 22.544], [2.748, 3.81, 20.786], [2.599, 2.88, 18.152], [9.757, 4.852, 16.966], [4.502, 10.171, 21.072], [4.507, -0.074, 18.988], [0.999, 3.481, 22.604], [8.21, 7.574, 18.175], [7.092, 1.255, 14.27], [6.251, 6.333, 20.594], [2.75, 7.587, 22.176], [6.157, 5.037, 16.892], [2.75, 2.334, 22.171], [4.338, 3.581, 17.426], [9.751, 2.336, 22.172], [1.076, 0.842, 16.943], [9.843, 0.807, 18.382], [0.997, 8.734, 22.598], [1.001, 4.922, 21.079], [6.432, 6.424, 18.346], [5.606, 3.235, 15.609], [2.754, 1.087, 20.584], [7.975, 0.162, 18.918], [7.965, 8.741, 16.376], [4.497, 3.481, 22.6], [2.746, 6.361, 18.45], [0.987, 9.26, 16.684], [9.754, 3.806, 20.785], [7.994, 1.044, 22.541], [1.066, 5.186, 18.975], [1.007, 6.294, 22.548], [1.0, 10.173, 21.071], [4.189, 9.98, 14.966], [2.756, 6.337, 20.592], [2.75, 9.061, 20.789], [9.751, 6.333, 20.594], [8.003, 6.293, 22.55], [3.641, 7.351, 15.529], [6.14, 0.911, 18.49], [6.249, 1.084, 20.585], [4.502, 8.731, 22.597], [6.252, 7.585, 22.176], [3.206, 5.255, 16.509], [8.112, 9.658, 14.59], [9.751, 7.589, 22.173], [4.352, 5.02, 18.927], [6.29, 7.637, 16.579], [6.249, 2.336, 22.169], [8.003, 4.923, 21.077], [4.501, 6.29, 22.554], [0.987, 10.313, 19.053], [9.544, 9.77, 17.089], [3.812, 1.873, 10.974], [4.239, 1.476, 16.902], [9.162, 6.702, 14.356], [7.905, 3.461, 16.256], [6.636, 3.944, 16.229], [9.157, 7.351, 15.518], [9.034, 3.7, 17.02], [8.928, 4.402, 13.431], [8.197, 0.493, 14.426], [6.296, 10.29, 16.65], [10.2, 3.765, 11.247], [5.936, 2.794, 18.338], [0.987, 7.433, 17.751], [8.611, 5.448, 14.215], [1.376, 9.225, 14.764], [0.912, 3.683, 17.764], [3.556, 6.017, 15.39], [4.438, 7.495, 18.318]]}, "run_times": ["melt and quench of 2 cells with the learned potential PET-MAD, 64 runs (162 atoms): 2,270 to 5,914 s each on 4 vCPUs (AMD EPYC, Intel Xeon).", "r²SCAN relaxation, 128 runs (162 atoms): 100 to 643 s each on 16 vCPUs (AMD EPYC, Intel Xeon).", "HSE06 single point, 4 runs (162 atoms): 391 to 588 s each on 16 vCPUs (AMD EPYC)."]}